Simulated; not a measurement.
{"material": "amorphous Al₆₆B₂₃Si₁₁ oxide", "family": "silicate glasses and oxynitrides", "design": {"base": "Al", "second": "Si", "second_percent": 11, "third": "B", "third_percent": 23, "fourth": null, "fourth_percent": 0, "nitrogen": 0}, "nominal_atomic_percent": {"Al": 25.83, "B": 9.0, "O": 60.86, "Si": 4.31}, "method": "One cell of this glass, which learned potentials quenched from the melt and DFT then relaxed. One cell's values scatter about the glass's. Springs kept the hot anions from pairing. So fast a quench leaves more disorder than a real glass has, and the composition may really crystallise or unmix. VASP then calculated the cells in r²SCAN+rVV10 at one k-point, without spin. A cell counts as relaxed if no force is over 0.15 eV/Å. A learned potential proposes how the ions follow a strain or a field, and directions in which it slides are pinned. That can leave one cell's modulus a fifth too high. The moduli are Voigt's averages, an upper bound. Neighbours are counted within 1.32 times the cation's usual distance to its three nearest anions, and their means are over the cations. The mean bond length averages each kind of bond's median. The formation energy is from the elements' crystals and molecules, whose runs had their own cutoff and k-meshes, with no correction. The electrons' responses are plain r²SCAN's. The spectrum is of independent electrons on a finer mesh, with the empty bands raised by HSE06's shift. Tauc's line is fitted where α is 30,000 to 200,000 per cm, and no gap is given where it ends well below the cells' lowest transitions. The index is at 633 nm, from ε∞ in a finite field, with that spectrum's dispersion.", "check_against_measurements": {"summary": "Against measurements on dense films and bulk glasses of oxides and oxynitrides, this method's mean error, and its root-mean-square error in a change, were: density 1% low and 5% (45 cases); Young's modulus 18% low and 21% (29 cases); index 1% high and 3% (34 cases); dielectric constant κ 3% low and 37% (76 cases); Tauc gap 13% low and 23% (31 cases, and 1 with no value). Over amorphous materials of all sorts, they were 1% high and 2% for 50 bond lengths, and 1% high and 13% for 53 coordination numbers. No formation energy or thermal conductivity was compared.", "properties": {"density": {"bar": "met", "least_change_taken_as_resolved": "12%"}, "Young's modulus": {"bar": "missed, with an error in a change of 21% (23% among films), against a bar of 11% and 64% for predicting no change", "least_change_taken_as_resolved": "26%"}, "refractive index": {"bar": "missed, with an error in a change of 4.1% among films, against a bar of 3.5% and 19% for predicting no change", "least_change_taken_as_resolved": "7%"}, "dielectric constant κ": {"bar": "missed, with an error in a change of 37% (45% among films), against a bar of 15% and 90% for predicting no change", "least_change_taken_as_resolved": "57%"}, "Tauc gap": {"bar": "missed, with an error in a change of 23%, against a bar of 9% and 39% for predicting no change", "least_change_taken_as_resolved": "26%"}, "mean bond length": {"bar": "missed, with an error in a change of 2.7% among films, against a bar of 2% and 22% for predicting no change", "least_change_taken_as_resolved": "4%"}, "mean coordination number": {"bar": "missed, with an error in a change of 13% (15% among films), against a bar of 10% and 69% for predicting no change", "least_change_taken_as_resolved": "17%"}}}, "atoms_in_the_cell": {"Al": 25, "B": 9, "O": 59, "Si": 4}, "density_g_per_cm3": 2.808, "youngs_modulus_gpa": 114.884, "mean_coordination": 4.289, "mean_bond_length_angstrom": 1.722, "formation_energy_ev_per_atom": -3.037, "static_dielectric_constant": 6.888, "refractive_index": 1.61, "tauc_gap_ev": 6.201, "bulk_modulus_gpa": 92.855, "shear_modulus_gpa": 44.398, "electronic_dielectric_constant": 2.558, "hse06_gap_between_levels_at_gamma_ev": 5.764, "failures": [], "structure_from_the_learned_potential": {"cubic_cell_side_angstrom": 10.261, "positions_angstrom": {"Al": [[4.151, 1.042, 5.024], [4.459, 1.163, 8.208], [0.391, 2.888, 6.106], [4.69, 4.805, 2.169], [5.782, 7.122, 9.477], [9.953, 3.778, 3.076], [0.026, 9.815, 5.092], [8.077, 9.225, 3.218], [2.647, 7.301, 1.433], [0.998, 9.331, 1.927], [8.23, 8.691, 8.249], [5.563, 7.63, 1.79], [7.209, 2.77, 1.262], [9.415, 5.148, 0.452], [3.966, 9.865, 0.277], [8.066, 2.082, 3.932], [8.255, 8.058, 5.768], [5.627, 4.12, 7.959], [1.822, 3.307, 1.363], [8.442, 8.114, 0.726], [1.944, 0.455, 7.449], [3.061, 3.31, 4.103], [9.354, 0.739, 7.409], [0.952, 5.482, 5.171], [9.998, 7.114, 2.933]], "B": [[6.507, 4.984, 0.326], [7.935, 3.193, 7.576], [7.048, 0.875, 9.314], [5.454, 0.835, 2.614], [1.539, 1.247, 3.406], [5.636, 8.139, 4.486], [1.666, 7.848, 6.594], [0.132, 9.989, 9.741], [5.6, 7.96, 6.915]], "O": [[7.919, 0.239, 8.407], [9.477, 8.85, 2.11], [7.574, 1.632, 0.005], [8.974, 6.961, 7.032], [1.596, 9.193, 6.321], [4.197, 2.991, 8.262], [7.475, 7.698, 9.49], [9.173, 6.585, 1.378], [4.463, 2.825, 5.049], [1.068, 2.24, 2.589], [1.789, 3.959, 5.021], [3.141, 0.313, 9.024], [6.613, 1.606, 2.573], [5.185, 0.344, 3.889], [4.995, 8.093, 5.692], [8.026, 4.577, 7.698], [2.646, 9.061, 1.18], [8.444, 3.135, 2.484], [5.378, 4.785, 3.753], [0.072, 4.748, 6.547], [5.556, 4.796, 6.377], [5.776, 3.916, 1.07], [0.434, 0.337, 8.519], [2.654, 1.543, 4.136], [1.354, 7.6, 2.578], [6.939, 8.333, 6.989], [6.4, 6.247, 0.999], [9.127, 9.423, 6.587], [5.823, 5.266, 9.279], [0.599, 0.196, 0.618], [10.155, 5.589, 9.01], [2.408, 4.966, 8.207], [9.072, 2.489, 7.28], [9.537, 8.877, 9.632], [4.968, 7.994, 3.367], [4.899, 8.306, 0.256], [1.016, 10.254, 3.518], [0.462, 1.036, 6.089], [9.678, 2.894, 4.594], [7.064, 8.242, 4.44], [4.035, 6.346, 1.772], [8.619, 0.369, 4.157], [3.728, 0.689, 6.654], [1.694, 6.939, 5.609], [4.661, 0.647, 1.538], [7.092, 8.681, 1.82], [3.182, 3.82, 2.422], [4.953, 7.507, 7.98], [0.347, 4.27, 1.398], [7.046, 3.0, 5.025], [1.741, 2.499, 7.466], [10.158, 5.497, 3.751], [6.714, 2.711, 7.85], [9.529, 8.138, 4.457], [2.289, 3.056, 10.032], [7.852, 4.397, 0.209], [5.718, 0.528, 9.179], [1.565, 7.466, 7.934], [1.898, 6.449, 0.113]], "Si": [[1.567, 6.175, 8.879], [2.599, 3.385, 8.516], [5.748, 3.917, 5.05], [9.313, 5.501, 7.541]]}}, "structure_relaxed_by_dft": {"cubic_cell_side_angstrom": 10.263, "positions_angstrom": {"Al": [[4.146, 1.031, 5.026], [4.452, 1.157, 8.218], [0.39, 2.892, 6.108], [4.694, 4.798, 2.174], [5.78, 7.122, 9.472], [9.958, 3.777, 3.079], [0.033, 9.814, 5.093], [8.075, 9.236, 3.21], [2.652, 7.303, 1.443], [0.998, 9.326, 1.928], [8.245, 8.679, 8.243], [5.566, 7.627, 1.788], [7.217, 2.772, 1.264], [9.419, 5.146, 0.453], [3.967, 9.861, 0.283], [8.069, 2.089, 3.935], [8.251, 8.076, 5.76], [5.615, 4.115, 7.971], [1.822, 3.311, 1.364], [8.444, 8.116, 0.723], [1.941, 0.455, 7.438], [3.063, 3.3, 4.103], [9.361, 0.742, 7.407], [0.966, 5.48, 5.168], [9.992, 7.109, 2.936]], "B": [[6.511, 4.983, 0.33], [7.942, 3.2, 7.582], [7.054, 0.867, 9.315], [5.458, 0.836, 2.616], [1.534, 1.245, 3.411], [5.622, 8.173, 4.479], [1.672, 7.852, 6.589], [0.141, 9.986, 9.742], [5.59, 7.984, 6.915]], "O": [[7.942, 0.229, 8.419], [9.478, 8.847, 2.107], [7.567, 1.615, 0.023], [8.975, 6.985, 7.044], [1.595, 9.197, 6.314], [4.193, 2.985, 8.275], [7.474, 7.698, 9.491], [9.171, 6.583, 1.378], [4.472, 2.813, 5.036], [1.071, 2.245, 2.592], [1.796, 3.954, 5.027], [3.139, 0.305, 9.037], [6.615, 1.616, 2.584], [5.187, 0.337, 3.892], [4.982, 8.147, 5.692], [8.036, 4.588, 7.695], [2.648, 9.062, 1.188], [8.444, 3.144, 2.489], [5.402, 4.781, 3.749], [0.077, 4.76, 6.545], [5.541, 4.784, 6.387], [5.776, 3.907, 1.072], [0.441, 0.331, 8.517], [2.651, 1.535, 4.143], [1.349, 7.595, 2.58], [6.938, 8.344, 6.988], [6.409, 6.245, 1.01], [9.127, 9.433, 6.578], [5.82, 5.27, 9.283], [0.596, 0.196, 0.623], [10.159, 5.598, 9.014], [2.412, 4.974, 8.22], [9.081, 2.491, 7.281], [9.55, 8.862, 9.635], [4.958, 8.003, 3.357], [4.902, 8.305, 0.253], [1.008, 10.252, 3.516], [0.468, 1.038, 6.09], [9.685, 2.89, 4.593], [7.057, 8.266, 4.437], [4.035, 6.337, 1.772], [8.621, 0.377, 4.148], [3.722, 0.694, 6.661], [1.708, 6.932, 5.613], [4.666, 0.648, 1.535], [7.093, 8.682, 1.815], [3.19, 3.807, 2.424], [4.95, 7.51, 7.977], [0.35, 4.277, 1.403], [7.058, 3.001, 5.043], [1.733, 2.506, 7.464], [10.163, 5.494, 3.754], [6.721, 2.718, 7.868], [9.529, 8.139, 4.455], [2.273, 3.048, 10.033], [7.859, 4.39, 0.206], [5.726, 0.514, 9.158], [1.562, 7.474, 7.935], [1.899, 6.467, 0.117]], "Si": [[1.568, 6.187, 8.885], [2.594, 3.386, 8.519], [5.751, 3.911, 5.055], [9.32, 5.516, 7.54]]}}, "run_times": ["melt and quench on the learned potential PET-MAD-S 1.6 (with VASP's single points, to correct its pressure), 6 runs (97 to 100 atoms): 3,723 to 9,417 s each on 4 vCPUs (AMD EPYC).", "r²SCAN+rVV10 relaxation in VASP, 6 runs (97 to 100 atoms): 169 to 481 s each on 16 vCPUs (AMD EPYC, Intel Xeon).", "r²SCAN response to a field in VASP, 4 runs (97 to 100 atoms): 438 to 775 s each on 16 vCPUs (AMD EPYC, Intel Xeon).", "r²SCAN+rVV10 force constants in VASP, 4 runs (97 to 100 atoms): 505 to 705 s each on 16 vCPUs (AMD EPYC).", "r²SCAN+rVV10 elastic constants in VASP, 6 runs (97 to 100 atoms): 574 to 903 s each on 16 vCPUs (AMD EPYC, Intel Xeon).", "HSE06 levels in VASP, 4 runs (97 to 100 atoms): 73 to 138 s each on 16 vCPUs (AMD EPYC, Intel Xeon).", "r²SCAN optical spectrum in VASP, 4 runs (97 to 100 atoms): 297 to 436 s each on 16 vCPUs (AMD EPYC, Intel Xeon)."]}